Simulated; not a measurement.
{"molecule": "FeCl(CO)", "what": "How carbonylchloroiron ionises, takes up an electron and breaks into ions, in the gas", "formula": "CClFeO", "ligands": {"CO": "carbonyl"}, "about": "Each species is calculated as one molecule in vacuum, in its lowest form found. Molecules are chosen to fill series, and some have never been made.", "series": ["The ions of MCl(CO), in the gas", "The ions of Fe(CO)X, in the gas", "The ions of FeClₙ(CO), in the gas", "The ions of FeCl(CO)ₙ, in the gas", "Ions by the loss of Cl from MCl(CO), in the gas", "Ions by the loss of X from Fe(CO)X, in the gas", "Ions by the loss of Cl from FeCl(CO)ₙ, in the gas", "Ions by the loss of CO from MCl(CO), in the gas", "Ions by the loss of CO from Fe(CO)X, in the gas", "Ions by the loss of CO from FeClₙ(CO), in the gas", "Ions by the loss of CO from FeCl(CO)ₙ, in the gas"], "method": {"program": "PySCF 2.15.1, with density fitting. Our own code converges most of its orbitals, by direct minimisation, moves the atoms, and does some of its sums in a faster order.", "structures": "Relaxed in ωB97X-D3(BJ) and def2-TZVP (def2-SVP on C and H past 12 atoms), with core potentials beyond Kr, and with diffuse s and p functions for an anion. Differences of its forces gave the harmonic vibrations. Hirshfeld's charges and spins rest on spherical, spin-restricted Hartree–Fock atoms in their ground configurations, with fractional fillings.", "search": "A neutral's shapes, conformers and spins were searched with the learned potential OrbMol-v2, and then with DFT. Each ion was relaxed in its likely spins, first in def2-SVP, from the neutral's structure, from forms that the potential proposed and, with up to 8 atoms, from stretched and bent ones. It's the lowest form that any start reached, even if its bonds changed. Other isomers weren't searched for, and may lie lower.", "energies": "Differences of single points on those structures, with all electrons and scalar relativity (X2C), in x2c-TZVPPall with diffuse s, p and d functions (on H, x2c-TZVPall with a diffuse s). Each electronic state is the lowest found in ωB97X-D3(BJ), and the other methods start from it. Open shells are unrestricted, and so is a singlet where that was found to lower it. The main method is ωB97M-V, whose VV10 term is added after convergence, and B2GP-PLYP is a double hybrid. Each species has the spin that is lowest in ωB97M-V, unless all three other functionals put another lower. PBE0, and r²SCAN more so, tend to spread a hole or an extra electron too widely, which makes such ions too stable. An anion counts only if it holds its electron, in ωB97M-V and at its own structure, since the energy of one that doesn't depends on the basis.", "CCSD(T)": "On BHandHLYP's determinant of the same state, in x2c-QZVPPall with diffuse s to f functions (on H, x2c-TZVPPall with diffuse s and p). The empty orbitals are cut to the natural ones with fillings over about 10⁻⁴, and MP2 adds the rest. The valence is correlated, with the outer core of groups 1 to 12 and the filled d shell of groups 13 and 14. It isn't extrapolated to a complete basis.", "shared_terms": "Every method's value includes the same spin–orbit shift, from two-component X2C with Boettger's screening, in a split-valence basis, with 30% exact and 70% non-collinear Slater exchange, whose spin part is scaled where a transition metal's spin would otherwise change. In tests that scaling itself lowered a state by up to 0.14 eV (2% of an ionisation energy), and which states had it isn't recorded. The shift can also miss much of a degenerate level's lowering, which matters most in small radicals of heavy metals. Adiabatic values and thresholds are for 0 K, with the same unscaled zero-point energies. Vertical ones have none. An affinity is positive where the anion lies below the neutral.", "neutrals_whose_search_was_refined_in_PBE0-D3(BJ)_in_dft": ["FeCl", "CO"]}, "checks_against_measurements": ["On 24 measured vertical ionisation energies of transition metals' compounds (d⁰ and d¹⁰ halides and oxides, metallocenes and two carbonyls), ωB97M-V is off by a mean of 0.22 eV (2.3%), which passes the limit of 5% that was set beforehand, as do its trends. It had no case like this one, so this counts as unchecked.", "On 23 measured adiabatic ionisation energies of transition metals' compounds (small oxides, carbonyls, Cp compounds and three monofluorides), ωB97M-V is off by a mean of 0.22 eV (2.9%), which passes the limit of 5% that was set beforehand, as do its trends. It had no case like this one, so this counts as unchecked.", "On 36 measured adiabatic electron affinities of transition metals' compounds (mostly oxides and carbonyls, with only two halides), ωB97M-V is off by a mean of 0.20 eV (9.8%), which passes the limit of 12% that was set beforehand, as do its trends. It had no case like this one, so this counts as unchecked.", "On 14 measured vertical detachment energies (two thirds of them of metal halides' closed-shell anions), ωB97M-V is off by a mean of 0.13 eV (2.7%), but that is too few to judge. It gave no value for 1 more. Its mean signed error is -2.0%, and its largest is 0.22 eV. Its differences between related molecules are 17% off, and 5 of the 5 that are clearly not zero have the right sign. The other methods' mean errors are PBE0-D3(BJ) 11.1% on 14, r²SCAN-D4 15.0% on 14, B2GP-PLYP-D3(BJ) 5.4% on 14, CCSD(T) 1.2% on 14.", "On 16 measured thresholds of dissociative ionisation (of halomethanes, three hydrides and three carbonyls), ωB97M-V is off by a mean of 0.25 eV (2.1%), which passes the limit of 3% that was set beforehand, as do its trends. It had no case like this one, so this counts as unchecked.", "Vertical affinities and the other thresholds have no check of their own."], "check_of_the_search": "120 of these molecules, of up to 25 atoms, were drawn at random and calculated again from other starts, with twice the search. Of 63 main-group ones, 59 kept their ionisation energies and adiabatic affinity within 0.05 eV (about 0.5% of an ionisation energy), and in 1 a value changed by over 0.2 eV or only one search found the ion. Of 57 with a transition metal, 54 kept their ionisation energies and adiabatic affinity within 0.05 eV (about 0.5% of an ionisation energy), and in none a value changed by over 0.2 eV or only one search found the ion.", "check_in_a_second_code": "Psi4 1.11 repeated ωB97M-V's single points for 56 small molecules drawn at random, from its own first guess and with no search for the electronic state. Of 99 adiabatic ionisation energies and affinities, 88 agree within 0.02 eV (about 0.2% of an ionisation energy, or 1% of an affinity), and 9 differ by over 0.1 eV. In 8 of those Psi4's total energies are the higher, as they would be if it stopped in a higher state. The median difference is 0.3 meV. ", "doubts": ["Some of these results are doubtful; see the notes after them."], "ionisation": {"vertical_ionisation_energy": {"eV": {"ωB97M-V": 8.79, "PBE0-D3(BJ)": 8.8, "r²SCAN-D4": 8.94, "B2GP-PLYP-D3(BJ)": 8.58, "CCSD(T)": 8.79}, "agreement": "They agree on its sign, and span 0.36 eV (4% of ωB97M-V's).", "of_which_eV": {"spin–orbit": -0.02}}, "adiabatic_ionisation_energy": {"eV": {"ωB97M-V": 8.01, "PBE0-D3(BJ)": 8.21, "r²SCAN-D4": 8.58, "B2GP-PLYP-D3(BJ)": 7.85, "CCSD(T)": 8.1}, "agreement": "They agree on its sign, and span 0.73 eV (9% of ωB97M-V's).", "of_which_eV": {"zero-point": -0.01, "spin–orbit": 0.0}}, "the_ion's_relaxation_from_the_neutral's_structure_in_ωB97M-V_eV": -0.79, "the_orbital_that_is_emptied_in_ωB97M-V": {"percent_on": {"Fe 3d": 72, "Cl 3p": 11, "C 2p": 9, "O 2p": 7}, "rms_radius_Å": 1.4, "without_that_electron_it_is_a": "quintet"}}, "attachment": {"vertical_electron_affinity": {"eV": {"ωB97M-V": 1.23, "PBE0-D3(BJ)": 1.16, "r²SCAN-D4": 1.29, "B2GP-PLYP-D3(BJ)": 1.18, "CCSD(T)": 1.42}, "agreement": "They agree on its sign, and span 0.26 eV (21% of ωB97M-V's).", "of_which_eV": {"spin–orbit": 0.0}}, "adiabatic_electron_affinity": {"eV": {"ωB97M-V": 1.42, "PBE0-D3(BJ)": 1.36, "r²SCAN-D4": 1.46, "B2GP-PLYP-D3(BJ)": 1.49, "CCSD(T)": 1.66}, "agreement": "They agree on its sign, and span 0.30 eV (21% of ωB97M-V's).", "of_which_eV": {"zero-point": -0.01, "spin–orbit": 0.0}}, "anion's_vertical_detachment_energy": {"eV": {"ωB97M-V": 1.65, "PBE0-D3(BJ)": 1.5, "r²SCAN-D4": 1.55, "B2GP-PLYP-D3(BJ)": 1.15, "CCSD(T)": 1.75}, "agreement": "They agree on its sign, and span 0.60 eV (36% of ωB97M-V's).", "of_which_eV": {"spin–orbit": 0.0}}, "the_ion's_relaxation_from_the_neutral's_structure_in_ωB97M-V_eV": -0.19, "the_extra_electron's_orbital_in_the_relaxed_anion_in_ωB97M-V": {"percent_on": {"Fe 3d": 55, "Fe 4s": 42}, "rms_radius_Å": 1.5, "without_that_electron_it_is_a": "quartet"}}, "breaking": {"a_threshold_is": "The least energy that an electron has to bring, for two parts at rest in their lowest forms. An ion can appear later than that, since no barrier or rate of breaking is calculated, and attachment happens only at the molecule's resonances, which aren't calculated either. A negative threshold means that the step gives out energy. To break a bond into neutrals or an ion pair, an electron usually has to excite the molecule first, which can take several eV more than the energy given. Only the breaks that are listed were calculated, and another, such as one within a ligand or the loss of H2 or HX, may need less.", "breaks": [{"parts": [{"species": "Fe(CO)", "name": "carbonyliron", "spins": {"Fe(CO)": "quintet", "Fe(CO)⁺": "quartet", "Fe(CO)⁻": "quartet"}, "in_ωB97M-V_eV": {"adiabatic ionisation energy": 6.3, "adiabatic electron affinity": 0.97}}, {"species": "Cl", "name": "chlorine atom", "spins": {"Cl": "doublet", "Cl⁺": "triplet", "Cl⁻": "singlet"}, "in_ωB97M-V_eV": {"adiabatic ionisation energy": 12.99, "adiabatic electron affinity": 3.59}}], "thresholds": [{"bond dissociation energy at 0 K": "FeCl(CO) → Fe(CO) + Cl", "eV": {"ωB97M-V": 4.98, "PBE0-D3(BJ)": 4.82, "r²SCAN-D4": 4.86, "B2GP-PLYP-D3(BJ)": 4.4, "CCSD(T)": 4.93}, "agreement": "They agree on its sign, and span 0.58 eV (12% of ωB97M-V's).", "of_which_eV": {"zero-point": -0.05, "spin–orbit": -0.04}}, {"dissociative ionisation": "e⁻ + FeCl(CO) → Fe(CO)⁺ + Cl + 2 e⁻", "eV": {"ωB97M-V": 11.28, "PBE0-D3(BJ)": 11.53, "r²SCAN-D4": 11.92, "B2GP-PLYP-D3(BJ)": 11.0, "CCSD(T)": 11.63}, "agreement": "They agree on its sign, and span 0.92 eV (8% of ωB97M-V's).", "of_which_eV": {"zero-point": -0.03, "spin–orbit": -0.04}, "dissociation_energy_of_FeCl(CO)⁺_into_these_in_ωB97M-V_eV": 3.27}, {"dissociative ionisation": "e⁻ + FeCl(CO) → Fe(CO) + Cl⁺ + 2 e⁻", "eV": {"ωB97M-V": 17.97, "PBE0-D3(BJ)": 17.8, "r²SCAN-D4": 17.89, "B2GP-PLYP-D3(BJ)": 17.28, "CCSD(T)": 17.83}, "agreement": "They agree on its sign, and span 0.69 eV (4% of ωB97M-V's).", "of_which_eV": {"zero-point": -0.05, "spin–orbit": -0.01}, "dissociation_energy_of_FeCl(CO)⁺_into_these_in_ωB97M-V_eV": 9.96}, {"dissociative attachment": "e⁻ + FeCl(CO) → Fe(CO)⁻ + Cl", "eV": {"ωB97M-V": 4.01, "PBE0-D3(BJ)": 3.98, "r²SCAN-D4": 3.96, "B2GP-PLYP-D3(BJ)": 3.68, "CCSD(T)": 3.73}, "agreement": "They agree on its sign, and span 0.33 eV (8% of ωB97M-V's).", "of_which_eV": {"zero-point": -0.06, "spin–orbit": -0.04}, "dissociation_energy_of_FeCl(CO)⁻_into_these_in_ωB97M-V_eV": 5.43}, {"dissociative attachment": "e⁻ + FeCl(CO) → Fe(CO) + Cl⁻", "eV": {"ωB97M-V": 1.4, "PBE0-D3(BJ)": 1.3, "r²SCAN-D4": 1.29, "B2GP-PLYP-D3(BJ)": 0.89, "CCSD(T)": 1.41}, "agreement": "They agree on its sign, and span 0.52 eV (37% of ωB97M-V's).", "of_which_eV": {"zero-point": -0.05, "spin–orbit": 0.0}, "dissociation_energy_of_FeCl(CO)⁻_into_these_in_ωB97M-V_eV": 2.81}, {"ion pair": "e⁻ + FeCl(CO) → Fe(CO)⁺ + Cl⁻ + e⁻", "eV": {"ωB97M-V": 7.7, "PBE0-D3(BJ)": 8.01, "r²SCAN-D4": 8.34, "B2GP-PLYP-D3(BJ)": 7.49, "CCSD(T)": 8.1}, "agreement": "They agree on its sign, and span 0.85 eV (11% of ωB97M-V's).", "of_which_eV": {"zero-point": -0.03, "spin–orbit": 0.0}}]}, {"parts": [{"species": "FeCl", "name": "iron monochloride", "spins": {"FeCl": "sextet", "FeCl⁺": "quintet", "FeCl⁻": "quintet"}, "in_ωB97M-V_eV": {"adiabatic ionisation energy": 7.82, "adiabatic electron affinity": 1.76}}, {"species": "CO", "name": "carbon monoxide", "spins": {"CO": "singlet", "CO⁺": "doublet"}, "in_ωB97M-V_eV": {"adiabatic ionisation energy": 14.21}, "notes": ["No form of CO⁻ was found that holds its electron and lies less than 1 eV above CO, in ωB97X-D3(BJ) and without zero-point energy."]}], "thresholds": [{"bond dissociation energy at 0 K": "FeCl(CO) → FeCl + CO", "eV": {"ωB97M-V": 1.55, "PBE0-D3(BJ)": 1.69, "r²SCAN-D4": 2.13, "B2GP-PLYP-D3(BJ)": 1.32, "CCSD(T)": 1.56}, "agreement": "They agree on its sign, and span 0.81 eV (52% of ωB97M-V's).", "of_which_eV": {"zero-point": -0.07, "spin–orbit": 0.0}}, {"dissociative ionisation": "e⁻ + FeCl(CO) → FeCl⁺ + CO + 2 e⁻", "eV": {"ωB97M-V": 9.37, "PBE0-D3(BJ)": 9.66, "r²SCAN-D4": 10.1, "B2GP-PLYP-D3(BJ)": 9.3, "CCSD(T)": 9.57}, "agreement": "They agree on its sign, and span 0.80 eV (9% of ωB97M-V's).", "of_which_eV": {"zero-point": -0.06, "spin–orbit": 0.0}, "dissociation_energy_of_FeCl(CO)⁺_into_these_in_ωB97M-V_eV": 1.36}, {"dissociative ionisation": "e⁻ + FeCl(CO) → FeCl + CO⁺ + 2 e⁻", "eV": {"ωB97M-V": 15.76, "PBE0-D3(BJ)": 15.67, "r²SCAN-D4": 15.96, "B2GP-PLYP-D3(BJ)": 15.34, "CCSD(T)": 15.56}, "agreement": "They agree on its sign, and span 0.62 eV (4% of ωB97M-V's).", "of_which_eV": {"zero-point": -0.07, "spin–orbit": 0.0}, "dissociation_energy_of_FeCl(CO)⁺_into_these_in_ωB97M-V_eV": 7.75}, {"dissociative attachment": "e⁻ + FeCl(CO) → FeCl⁻ + CO", "eV": {"ωB97M-V": -0.21, "PBE0-D3(BJ)": 0.17, "r²SCAN-D4": 0.46, "B2GP-PLYP-D3(BJ)": -0.18, "CCSD(T)": -0.08}, "agreement": "They disagree on its sign, and span 0.67 eV (319% of ωB97M-V's).", "of_which_eV": {"zero-point": -0.08, "spin–orbit": 0.0}, "dissociation_energy_of_FeCl(CO)⁻_into_these_in_ωB97M-V_eV": 1.21}, {"ion pair": "e⁻ + FeCl(CO) → FeCl⁻ + CO⁺ + e⁻", "eV": {"ωB97M-V": 14.01, "PBE0-D3(BJ)": 14.15, "r²SCAN-D4": 14.3, "B2GP-PLYP-D3(BJ)": 13.84, "CCSD(T)": 13.92}, "agreement": "They agree on its sign, and span 0.46 eV (3% of ωB97M-V's).", "of_which_eV": {"zero-point": -0.07, "spin–orbit": 0.0}}]}], "notes": ["In ωB97M-V the lowest dissociative ionisation here is e⁻ + FeCl(CO) → FeCl⁺ + CO + 2 e⁻, at 9.37 eV. It's the lowest in the other methods too.", "In ωB97M-V the lowest dissociative attachment here is e⁻ + FeCl(CO) → FeCl⁻ + CO, at -0.21 eV. It's the lowest in the other methods too."]}, "structures": [{"species": "FeCl(CO)", "spin": "quartet", "⟨S²⟩_in_ωB97M-V": 3.84, "spins_relaxed": ["doublet", "quartet"], "starts_relaxed": {"by the learned potential": 66, "by DFT": 10}, "in_ωB97X-D3(BJ)": {"parts": [{"part": "Fe", "count": 1, "Hirshfeld_charge_e": 0.36, "Hirshfeld_spin": 3.11}, {"part": "Cl", "count": 1, "distances_Å": {"Fe–Cl": 2.175}, "Hirshfeld_charge_e": -0.34, "Hirshfeld_spin": 0.03}, {"part": "CO", "count": 1, "distances_Å": {"Fe–C": 1.833}, "Hirshfeld_charge_e": -0.02, "Hirshfeld_spin": -0.14}], "angles_degrees": {"C–Fe–Cl": [179]}, "zero_point_energy_eV": 0.235, "harmonic_wavenumbers_cm⁻¹": "28 32 351 368 371 510 2137", "atoms_Å": "Fe 0.000 0.000 0.000; Cl 1.416 -1.501 0.686; C -1.189 1.279 -0.558; O -1.925 2.074 -0.906"}}, {"species": "FeCl(CO)⁺", "spin": "quintet", "⟨S²⟩_in_ωB97M-V": 6.01, "spins_relaxed": ["singlet", "triplet", "quintet"], "starts_relaxed": {"by the learned potential": 26, "by DFT": 7}, "in_ωB97X-D3(BJ)": {"parts": [{"part": "Fe", "count": 1, "Hirshfeld_charge_e": 0.74, "Hirshfeld_spin": 3.69}, {"part": "Cl", "count": 1, "distances_Å": {"Fe–Cl": 2.061}, "Hirshfeld_charge_e": -0.07, "Hirshfeld_spin": 0.26}, {"part": "CO", "count": 1, "distances_Å": {"Fe–C": 2.199}, "Hirshfeld_charge_e": 0.33, "Hirshfeld_spin": 0.05}], "angles_degrees": {"C–Fe–Cl": [177]}, "zero_point_energy_eV": 0.23, "harmonic_wavenumbers_cm⁻¹": "18 255 268 269 516 2377", "atoms_Å": "Fe 0.000 0.000 0.000; Cl 1.470 -1.347 0.522; C -1.643 1.344 -0.574; O -2.477 2.017 -0.865"}}, {"species": "FeCl(CO)⁻", "spin": "triplet", "⟨S²⟩_in_ωB97M-V": 2.46, "spins_relaxed": ["singlet", "triplet", "quintet"], "starts_relaxed": {"by the learned potential": 42, "by DFT": 13}, "in_ωB97X-D3(BJ)": {"parts": [{"part": "Fe", "count": 1, "Hirshfeld_charge_e": -0.12, "Hirshfeld_spin": 2.51}, {"part": "Cl", "count": 1, "distances_Å": {"Fe–Cl": 2.21}, "Hirshfeld_charge_e": -0.45, "Hirshfeld_spin": 0.03}, {"part": "CO", "count": 1, "distances_Å": {"Fe–C": 1.715}, "Hirshfeld_charge_e": -0.43, "Hirshfeld_spin": -0.54}], "angles_degrees": {"C–Fe–Cl": [180]}, "zero_point_energy_eV": 0.244, "harmonic_wavenumbers_cm⁻¹": "84 85 320 478 478 588 1908", "atoms_Å": "Fe 0.000 0.000 0.000; Cl 1.468 -1.472 0.747; C -1.140 1.143 -0.580; O -1.924 1.930 -0.976"}}], "notes_on_the_results": {"doubts": ["ωB97M-V is 0.40 eV from CCSD(T) for e⁻ + FeCl(CO) → Fe(CO)⁺ + Cl⁻ + e⁻, so the main value is unsure.", "In the reference determinant of B2GP-PLYP-D3(BJ), FeCl(CO) is a mixture of spins (⟨S²⟩ is 4.22, against 3.75 for a pure quartet), which makes B2GP-PLYP-D3(BJ) less sure.", "In ωB97M-V, FeCl(CO)⁻ is a mixture of spins (⟨S²⟩ is 2.46, against 2.00 for a pure triplet), and no energy is corrected for that.", "The methods disagree on the spin of Fe(CO): the triplet is lower in ωB97M-V, by up to 0.18 eV. The relaxed Fe(CO) is taken as the quintet in every method.", "The methods disagree on the spin of Fe(CO): in CCSD(T) the triplet, at the anion's structure, is 0.06 eV below the relaxed quintet that is given, in electronic energy.", "In ωB97M-V, Fe(CO)⁻ is a mixture of spins (⟨S²⟩ is 4.17, against 3.75 for a pure quartet), and no energy is corrected for that.", "The methods disagree on the spin of FeCl: the quartet is lower in ωB97M-V, by up to 0.14 eV. The relaxed FeCl is taken as the sextet in every method.", "In B2GP-PLYP-D3(BJ), FeCl(CO)⁺ at the neutral's structure slid away from the electronic state that it started in.", "In ωB97M-V, FeCl(CO)⁻ at the neutral's structure is a mixture of spins (⟨S²⟩ is 2.55, against 2.00 for a pure triplet), and no energy is corrected for that.", "In the reference determinant of B2GP-PLYP-D3(BJ), FeCl(CO) at the anion's structure is a mixture of spins (⟨S²⟩ is 4.07, against 3.75 for a pure quartet), which makes B2GP-PLYP-D3(BJ) less sure.", "In B2GP-PLYP-D3(BJ) the adiabatic affinity is above the vertical detachment energy, by up to 0.35 eV in electronic energy, which a method's own lowest structures and states couldn't give. These are single points on ωB97X-D3(BJ)'s, so at least one of the two values is poor there."]}, "run_times": ["search over shapes, conformers and spins, with the learned potential OrbMol-v2, 2 runs (3 to 4 atoms): 19 to 24 s each on 4 vCPUs (AMD EPYC).", "ωB97X-D3(BJ) relaxations of a neutral species, with its vibrations, and its single points in four functionals and with spin–orbit coupling, and its ions at that structure, its Hartree–Fock orbitals and its dipole in small fields, in PySCF, 5 runs (1 to 4 atoms): 20 to 731 s each on 4 vCPUs (AMD EPYC).", "CCSD(T) in a quadruple-zeta basis, in PySCF, 6 runs (4 atoms): 256 to 714 s each on 16 vCPUs (AMD EPYC, Intel Xeon).", "search over the ions' shapes, conformers and spins, with the learned potential OrbMol-v2, 2 runs (3 to 4 atoms): 19 to 23 s each on 4 vCPUs (AMD EPYC).", "ωB97X-D3(BJ) relaxations of a cation, with its vibrations, and its single points in four functionals and with spin–orbit coupling, in PySCF, 5 runs (1 to 4 atoms): 14 to 446 s each on 4 vCPUs (AMD EPYC, Intel Xeon).", "ωB97X-D3(BJ) relaxations of an anion, with its vibrations, and its single points in four functionals and with spin–orbit coupling, in PySCF, 4 runs (1 to 4 atoms): 13 to 564 s each on 4 vCPUs (AMD EPYC, Intel Xeon).", "CCSD(T) in a quadruple-zeta basis, in PySCF, 6 runs (2 to 3 atoms): 50 to 421 s each on 8 vCPUs (AMD EPYC).", "CCSD(T) in a quadruple-zeta basis, in PySCF, 5 runs (1 to 2 atoms): 6 to 11 s each on 4 vCPUs (AMD EPYC).", "ωB97X-D3(BJ) relaxations of an anion, in PySCF (2 atoms): 14 s on 4 vCPUs (AMD EPYC)."]}